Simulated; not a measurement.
{"formula": "HfO2", "space_group": "Pnma", "property": "Seebeck coefficient against doping and temperature", "of": {"carriers": "holes"}, "method": {"name": "Boltzmann equation at a constant relaxation time, on HSE06's bands with spin–orbit coupling, as our own script fitted them to its levels and r²SCAN's", "program": "The DFT code and BoltzTraP2 26.3.1", "known_error": "In our only tests with gaps over 1 eV in r²SCAN, on three oxides and TiCoSb, whose gaps reach 2.2 eV, it fell short of all 14 measured coefficients, typically by a third."}, "notes": ["BoltzTraP2 interpolated the bands from 227 k-points that symmetry leaves distinct, and misses further points near the edges by about 2 meV.", "Each mass is that of one parabolic band with as many holes and the same conductivity or Seebeck coefficient.", "The values without an axis are for grains of all orientations side by side.", "While one sign of carrier conducts, the coefficient depends on how the relaxation time changes with energy, and not on its length. The second set of values has scattering in proportion to the density of states, which in doped crystals missed measurements by more, nearly always falling short, and sometimes had the wrong sign.", "Doping only moves the Fermi level in the static crystal's bands, which is crude at 10²¹ per cm³. Phonon drag and polarons are left out, and whether the crystal can be so doped or so heated isn't calculated.", "The remaining notes are on the crystal's structure and ground state.", "The gap in r²SCAN is typically 20 to 30% too narrow, by our tests."], "caution": "Some of these results are doubtful; see the notes after them.", "values": {"net_doping_per_cm3": [1e+18, 1e+19, 1e+20, 1e+21], "seebeck_coefficient_microvolt_per_K": {"300 K": [594, 400, 233, 127], "600 K": [760, 563, 369, 196], "900 K": [822, 624, 426, 236]}, "seebeck_coefficient_with_scattering_by_density_of_states_microvolt_per_K": {"300 K": [464, 269, 104, 54], "600 K": [620, 422, 236, 111], "900 K": [713, 515, 321, 158]}, "seebeck_coefficient_by_axis_microvolt_per_K": {"a": {"300 K": [625, 430, 261, 143], "600 K": [784, 586, 391, 208], "900 K": [836, 638, 440, 246]}, "b": {"300 K": [599, 404, 237, 128], "600 K": [765, 567, 373, 199], "900 K": [829, 631, 433, 243]}, "c": {"300 K": [578, 383, 217, 116], "600 K": [742, 544, 351, 182], "900 K": [803, 605, 408, 219]}}, "conductivity_over_relaxation_time_1e18_per_ohm_m_s": {"300 K": [0.017, 0.17, 1.6, 14], "600 K": [0.015, 0.15, 1.5, 14], "900 K": [0.014, 0.14, 1.4, 13]}, "conductivity_over_relaxation_time_by_axis_1e18_per_ohm_m_s": {"a": {"300 K": [0.0097, 0.097, 0.96, 11], "600 K": [0.011, 0.11, 1.1, 11], "900 K": [0.011, 0.11, 1.1, 11]}, "b": {"300 K": [0.019, 0.19, 1.8, 17], "600 K": [0.017, 0.17, 1.7, 17], "900 K": [0.016, 0.16, 1.6, 16]}, "c": {"300 K": [0.023, 0.23, 2.0, 16], "600 K": [0.017, 0.17, 1.7, 15], "900 K": [0.014, 0.14, 1.4, 13]}}, "fermi_level_below_the_valence_band_top_eV": {"300 K": [-0.1, -0.04, 0.03, 0.13], "600 K": [-0.29, -0.17, -0.05, 0.1], "900 K": [-0.51, -0.33, -0.15, 0.05]}, "conductivity_mass_in_electron_masses": {"300 K": [1.6, 1.6, 1.8, 1.9], "600 K": [1.9, 1.9, 1.9, 2.0], "900 K": [2.0, 2.0, 2.1, 2.1]}, "seebeck_mass_in_electron_masses": {"300 K": [2.2, 2.2, 2.7, 4.9], "600 K": [4.0, 4.0, 4.1, 4.6], "900 K": [4.2, 4.2, 4.3, 4.3]}, "highest_power_factor_over_relaxation_time_1e10_W_per_m_K2_s": {"300 K": 23, "600 K": 55, "900 K": 74}, "doping_at_that_power_factor_per_cm3": {"300 K": 1e+21, "600 K": 1e+21, "900 K": 1e+21}, "seebeck_coefficient_at_that_power_factor_microvolt_per_K": {"300 K": 127, "600 K": 196, "900 K": 236}, "gap_of_these_bands_eV": 4.92}, "structure": {"cell": {"a": 5.541, "b": 3.317, "c": 6.468}, "sites": [["Hf", "4c", 0.2479, 0.25, 0.109], ["O", "4c", 0.3602, 0.25, 0.4244], ["O", "4c", 0.4775, 0.25, 0.8404]], "relaxed_in": "r²SCAN", "starting_structure": "a calculated one from the Materials Project"}, "ground_state": {"method": "r²SCAN", "program": "dft", "energy_above_hull_meV_per_atom": 116, "magnetic_order": "none"}, "notes_on_the_results": {"notes": ["The bands are r²SCAN's, corrected by a fit to HSE06's own levels at 42 k-points. Near the edges the fit misses a point that is left out of it by about 3 meV, on average.", "The bands have a gap of 4.92 eV, against a gap of 3.92 eV in r²SCAN with spin–orbit coupling.", "Within 0.3 eV of their top, the valence bands have maxima at Γ (one valley), at Γ (one valley, 0.12 eV lower) and at a point near k = (0.5, 0.26, 0) (2 valleys, 0.29 eV lower). Here k is in the reciprocal axes of the conventional cell. Valleys with a barrier of under 15 meV between them count as one.", "The highest power factor is sought among the dopings of 10¹⁷ to 10²¹ per cm³ that give the coefficient the carriers' own sign, and leave the Fermi level within 0.5 eV of the gap. At 300, 600 and 900 K it is still rising at one of those limits.", "The remaining notes are on the crystal's structure and ground state.", "The crystal lies 116 meV per atom above another structure of this formula, a measured one (COD 1528988) in space group P2_1/c."]}, "run_times": {"this_property": ["r²SCAN+SOC single point with band energies, 5 runs (12 atoms, 72 k-points): from 10 s (bands at 25 k-points) to 18 s (bands at 83 k-points) on 16 vCPUs (AMD EPYC), summing to 73 s.", "r²SCAN+SOC single point with band energies (12 atoms, 72 k-points, bands at 4 k-points): 17 s on 4 vCPUs (AMD EPYC).", "Gaussian-process model of a hybrid's correction to the bands, 3 runs: 2 s each on 4 vCPUs (AMD EPYC), summing to 6 s.", "HSE06+SOC single point with band energies, 3 runs (12 atoms, 45 k-points, light settings): from 67 s (bands at 9 k-points) to 73 s (bands at 12 k-points) on 16 vCPUs (AMD EPYC), summing to 3.5 min.", "BoltzTraP2, band interpolation and Boltzmann transport (12 atoms, 9 bands, 227 irreducible k-points): 7 s on 4 vCPUs (AMD EPYC).", "BoltzTraP2, band interpolation and search for valleys (12 atoms, 9 bands, 227 irreducible k-points): 4 s on 4 vCPUs (AMD EPYC).", "Together these used 77 vCPU-minutes."]}}